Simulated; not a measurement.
{"material": "amorphous Ge₃₀Te₃₈Se₃₂", "family": "selector and phase-change alloys", "design": {"base": "Se", "second": "Te", "second_percent": 38, "third": "Ge", "third_percent": 30, "fourth": null, "fourth_percent": 0}, "nominal_atomic_percent": {"Ge": 30.0, "Se": 32.0, "Te": 38.0}, "method": "One cell of this glass, which learned potentials quenched from the melt and DFT then relaxed. One cell's values scatter about the glass's. The melts were cooled under a load, which was chosen to bring six trial glasses near their measured densities. So fast a quench leaves more disorder than a real glass has, and the composition may really crystallise or unmix. VASP then calculated the cells in r²SCAN+rVV10 at one k-point, without spin. A learned potential proposes how the ions follow a strain or a field, and directions in which it slides are pinned. That can leave one cell's modulus a fifth too high. The moduli are Voigt's averages, an upper bound. Neighbours are counted within 0.4 Å of the sum of their covalent radii but not across four-membered rings, and their means are over the atoms. The mean bond length averages each kind of bond's median. The formation energy is from the elements' crystals and molecules, with no correction. The electrons' responses are plain r²SCAN's. The spectrum is of independent electrons on a finer mesh, with the empty bands raised by HSE06's shift. Tauc's line is fitted where α is 100,000 to 400,000 per cm. The index is at 1550 nm, from that spectrum alone. The index leaves out the defects' absorption, below the Tauc gap or under 0.25 eV in r²SCAN. A nearly gapless cell's index can be a fifth from the others'.", "check_against_measurements": {"summary": "Against measurements on chalcogenide films and glasses, this method's mean error, and its root-mean-square error in a change, were: density 3% low and 4% (32 cases, and 1 with no value); Young's modulus 14% low and 20% (32 cases); index 7% high and 11% (18 cases); dielectric constant κ 4% high and 24% (8 cases, and 2 with no value); Tauc gap 22% low and 29% (27 cases). Over amorphous materials of all sorts, they were 1% high and 2% for 50 bond lengths, and 1% high and 13% for 53 coordination numbers. Between like materials the Tauc gap did no better than predicting no change. There were too few cases to judge dielectric constant κ. No formation energy or thermal conductivity was compared.", "properties": {"density": {"bar": "met", "least_change_taken_as_resolved": "10%"}, "Young's modulus": {"bar": "missed, with an error in a change of 20%, against a bar of 13% and 44% for predicting no change", "least_change_taken_as_resolved": "22%"}, "refractive index": {"bar": "missed, with an error in a change of 11%, against a bar of 3.5% and 22% for predicting no change", "least_change_taken_as_resolved": "13%"}, "mean bond length": {"bar": "missed, with an error in a change of 2.7% among films, against a bar of 2% and 22% for predicting no change", "least_change_taken_as_resolved": "4%"}, "mean coordination number": {"bar": "missed, with an error in a change of 13% (15% among films), against a bar of 10% and 69% for predicting no change", "least_change_taken_as_resolved": "17%"}}, "failed": {"Tauc gap, between like materials": "an error in a change of 29%, against a bar of 9% and 24% for predicting no change"}}, "atoms_in_the_cell": {"Ge": 30, "Se": 32, "Te": 38}, "density_g_per_cm3": 4.988, "youngs_modulus_gpa": 18.106, "mean_coordination": 2.6, "mean_bond_length_angstrom": 2.54, "formation_energy_ev_per_atom": -0.064, "bulk_modulus_gpa": 15.892, "shear_modulus_gpa": 6.91, "failures": [], "structure_from_the_learned_potential": {"cubic_cell_side_angstrom": 14.658, "positions_angstrom": {"Ge": [[7.129, 1.122, 3.394], [9.032, 9.481, 14.18], [13.719, 4.181, 4.197], [2.785, 8.61, 7.606], [5.425, 9.506, 14.559], [11.137, 4.779, 6.806], [14.597, 1.577, 11.003], [9.843, 12.225, 7.115], [6.162, 8.55, 6.88], [4.201, 9.061, 3.977], [1.919, 1.509, 8.169], [14.468, 12.605, 9.463], [4.973, 6.508, 6.06], [0.506, 8.527, 13.018], [12.278, 7.224, 5.235], [3.879, 10.176, 1.756], [7.832, 1.744, 0.053], [1.592, 10.912, 1.101], [3.61, 13.868, 1.73], [5.132, 0.838, 7.571], [4.299, 2.209, 1.206], [0.362, 1.645, 2.415], [14.507, 7.889, 2.209], [11.12, 1.925, 1.891], [10.847, 8.498, 2.331], [2.803, 14.655, 9.969], [11.473, 0.885, 5.546], [8.404, 12.337, 10.868], [7.424, 8.046, 10.484], [7.142, 3.902, 7.824]], "Se": [[13.118, 3.218, 1.734], [12.434, 6.799, 1.742], [9.986, 2.877, 0.062], [12.332, 6.736, 7.563], [4.172, 6.694, 3.82], [1.295, 3.219, 3.988], [9.241, 6.56, 11.401], [7.85, 14.501, 1.441], [10.676, 14.446, 7.501], [11.496, 9.344, 4.472], [8.863, 7.276, 2.31], [10.707, 5.532, 4.596], [3.98, 1.004, 3.251], [11.781, 14.288, 1.776], [4.759, 9.503, 8.568], [9.476, 4.348, 8.444], [4.969, 12.135, 2.533], [0.864, 9.002, 8.981], [3.03, 6.224, 7.443], [1.325, 13.253, 1.588], [13.703, 0.172, 9.295], [5.147, 0.112, 9.848], [6.435, 4.687, 5.689], [4.452, 0.286, 14.429], [14.305, 10.264, 2.326], [6.319, 9.789, 4.853], [7.389, 1.556, 7.355], [3.755, 2.722, 7.261], [7.155, 1.425, 12.531], [7.363, 10.482, 0.834], [2.17, 12.364, 9.748], [10.811, 10.378, 0.88]], "Te": [[12.836, 2.036, 12.802], [11.581, 10.373, 7.849], [10.563, 13.312, 13.598], [7.781, 4.295, 11.656], [5.792, 4.939, 9.884], [11.16, 2.912, 10.789], [13.306, 12.446, 13.373], [1.435, 14.401, 6.269], [0.162, 6.912, 4.655], [1.99, 0.741, 12.34], [9.237, 6.865, 14.333], [1.676, 7.32, 0.413], [7.249, 13.694, 5.117], [13.263, 14.411, 3.916], [6.455, 3.626, 1.256], [12.587, 8.338, 13.084], [9.692, 2.201, 4.1], [6.5, 12.952, 12.56], [5.753, 6.93, 14.55], [12.849, 2.739, 6.787], [5.198, 10.517, 12.155], [9.362, 9.942, 11.554], [3.072, 3.918, 12.676], [7.555, 12.181, 8.423], [8.449, 8.054, 7.914], [0.606, 3.49, 9.322], [12.936, 11.127, 10.984], [2.243, 10.0, 5.455], [13.851, 11.81, 7.044], [2.262, 3.739, 0.678], [12.752, 5.221, 10.576], [12.945, 5.615, 13.285], [1.104, 7.151, 10.773], [4.159, 13.532, 6.068], [1.497, 10.945, 13.129], [9.316, 11.931, 4.587], [10.303, 14.087, 10.975], [3.897, 6.679, 12.518]]}}, "structure_relaxed_by_dft": {"cubic_cell_side_angstrom": 14.707, "positions_angstrom": {"Ge": [[7.061, 1.169, 3.399], [9.074, 9.362, 14.134], [13.681, 4.364, 4.151], [2.899, 8.623, 7.597], [5.392, 9.51, 14.469], [11.124, 4.784, 6.881], [14.695, 1.624, 11.068], [9.945, 12.435, 7.11], [6.28, 8.461, 6.844], [4.368, 9.049, 3.928], [1.867, 1.539, 8.168], [14.517, 12.694, 9.483], [5.039, 6.473, 6.035], [0.676, 8.707, 13.213], [12.164, 7.292, 5.343], [3.9, 10.138, 1.728], [7.73, 1.797, 0.039], [1.586, 10.994, 1.355], [3.672, 13.903, 1.861], [5.104, 0.855, 7.512], [4.205, 2.228, 1.232], [0.201, 1.717, 2.33], [14.593, 7.979, 2.432], [11.022, 1.893, 1.87], [10.828, 8.48, 2.404], [2.812, 0.016, 9.925], [11.5, 0.968, 5.601], [8.462, 12.239, 10.817], [7.459, 7.838, 10.526], [7.156, 3.821, 7.832]], "Se": [[12.965, 3.259, 1.751], [12.542, 6.839, 1.962], [9.933, 2.814, 14.695], [12.144, 6.797, 7.701], [4.29, 6.68, 3.774], [1.203, 3.37, 3.824], [9.37, 6.459, 11.356], [7.791, 14.6, 1.431], [10.718, 14.652, 7.606], [11.261, 9.375, 4.592], [8.916, 7.154, 2.222], [10.644, 5.534, 4.691], [3.989, 1.051, 3.339], [11.759, 14.314, 1.776], [4.901, 9.473, 8.528], [9.572, 3.758, 8.322], [5.064, 12.126, 2.471], [0.949, 9.124, 8.912], [3.104, 6.233, 7.443], [1.373, 13.312, 1.935], [13.756, 0.235, 9.378], [5.157, 0.133, 9.778], [6.472, 4.621, 5.692], [4.427, 0.261, 14.577], [14.324, 10.353, 2.552], [6.499, 9.718, 4.823], [7.38, 1.481, 7.263], [3.717, 2.724, 7.202], [6.939, 1.494, 12.586], [7.38, 10.459, 0.661], [2.17, 12.425, 9.759], [10.79, 10.312, 0.857]], "Te": [[13.016, 2.131, 12.933], [11.652, 10.581, 7.861], [10.562, 13.296, 13.602], [7.852, 4.1, 11.698], [5.853, 4.79, 9.954], [11.368, 3.149, 10.993], [13.323, 12.487, 13.41], [1.439, 14.444, 6.248], [0.065, 7.082, 4.953], [2.051, 0.714, 12.339], [9.38, 6.744, 14.314], [1.756, 7.41, 0.601], [7.164, 13.621, 4.931], [13.213, 14.519, 3.909], [6.332, 3.699, 1.229], [12.832, 8.472, 13.522], [9.675, 2.178, 4.126], [6.508, 12.884, 12.418], [5.95, 7.005, 14.188], [12.993, 2.849, 6.721], [5.023, 10.612, 12.101], [9.392, 9.807, 11.506], [3.094, 3.841, 12.679], [7.648, 12.171, 8.333], [8.497, 7.843, 7.947], [0.628, 3.585, 9.415], [13.033, 11.149, 11.014], [2.381, 9.944, 5.394], [13.935, 11.988, 7.025], [2.112, 3.658, 0.583], [13.072, 5.439, 10.729], [13.28, 5.743, 13.45], [1.006, 7.389, 10.818], [4.13, 13.529, 6.11], [1.526, 11.172, 13.435], [9.56, 12.326, 4.538], [10.197, 14.158, 11.044], [3.753, 6.617, 12.525]]}}, "run_times": ["melt and quench on a learned NEP in LAMMPS, and an anneal on PET-MAD-S 1.6, 6 runs (100 atoms): 815 to 905 s each on 4 vCPUs (AMD EPYC).", "r²SCAN+rVV10 relaxation in VASP, 6 runs (100 atoms): 777 to 1,235 s each on 16 vCPUs (AMD EPYC).", "r²SCAN response to a field in VASP, 4 runs (100 atoms): 1,631 to 3,390 s each on 16 vCPUs (AMD EPYC, Intel Xeon).", "r²SCAN+rVV10 force constants in VASP, 4 runs (100 atoms): 535 to 868 s each on 16 vCPUs (AMD EPYC, Intel Xeon).", "r²SCAN+rVV10 elastic constants in VASP, 6 runs (100 atoms): 760 to 1,572 s each on 16 vCPUs (AMD EPYC, Intel Xeon).", "HSE06 levels in VASP, 4 runs (100 atoms): 159 to 241 s each on 16 vCPUs (AMD EPYC, Intel Xeon).", "r²SCAN optical spectrum in VASP, 4 runs (100 atoms): 416 to 957 s each on 16 vCPUs (AMD EPYC)."]}